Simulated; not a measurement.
{"formula": "Na3Fe5O9", "space_group": "C2/c", "property": "effective masses", "method": {"name": "r²SCAN+U without spin–orbit coupling or phonons, as the bare bands' conductivity masses, averaged over each edge's carriers at 300 K", "program": "The DFT code and BoltzTraP2 26.3.1"}, "notes": ["A carrier's mass is the harmonic mean over directions.", "The distance to the next band is the least at one k-point, among the states within 0.1 eV of the edge.", "The moments are held in their order, which a real crystal may have lost at 300 K. Another order, even of nearly the same energy, can halve or double a heavy mass.", "Values are capped at 50 mₑ. A heavier mass is only rough, and the interpolation's noise can make it far too light.", "These masses can depend strongly on the U, and with the same U two codes differed by a quarter in one of our tests. Real carriers in such a crystal may hop as small polarons, which are left out.", "Coordinates of k are in the reciprocal axes of the conventional cell.", "The remaining notes are on the crystal's structure and ground state.", "A non-collinear magnetic order, of which none was calculated, may be lower.", "In our tests on oxides, the gap in r²SCAN with a U missed measured ones by 0.5 eV on average, and was about as often too wide as too narrow.", "r²SCAN+U can choose the wrong magnetic order, or give one to a crystal that really has none."], "caution": "Some of these results are doubtful; see the notes after them.", "values": {"electron_mass_mₑ": 38, "electron_masses_by_direction_mₑ": {"along c": 13, "along a": "over 50", "along b": "over 50"}, "electron_density_of_states_mass_mₑ": 17, "effective_density_of_conduction_states_at_300_K_per_cm3": 1.8e+21, "conduction_bottom_at": "zone-boundary point k = (1, 0, 0.5)", "distance_to_the_next_conduction_band_of_its_spin_eV": 0.01, "hole_mass_mₑ": 12, "hole_masses_by_direction_mₑ": {"at 6° from a": 8.9, "along b": 11, "at 6° from the normal to the ab plane": 19}, "hole_density_of_states_mass_mₑ": 8.0, "effective_density_of_valence_states_at_300_K_per_cm3": 5.7e+20, "valence_top_at": "zone-boundary point k = (1, 0, 0.5)", "distance_to_the_next_valence_band_of_its_spin_eV": 0.12}, "structure": {"cell": {"a": 13.425, "b": 12.045, "c": 5.313, "beta": 89.34}, "sites": [["Na", "4e", 0, 0.0941, 0.25], ["Na", "8f", 0.2371, 0.4216, 0.7331], ["Fe", "4e", 0, 0.5654, 0.25], ["Fe", "8f", 0.1162, 0.1784, 0.7175], ["Fe", "8f", 0.1401, 0.3391, 0.2176], ["O", "4e", 0, 0.9061, 0.25], ["O", "8f", 0.0828, 0.4483, 0.4292], ["O", "8f", 0.094, 0.3163, 0.8848], ["O", "8f", 0.1354, 0.2016, 0.3737], ["O", "8f", 0.2298, 0.1078, 0.8307]], "relaxed_in": "r²SCAN+U (U = 2.5 eV on Fe)", "starting_structure": "a measured one from the Crystallography Open Database"}, "ground_state": {"method": "r²SCAN+U", "program": "dft", "energy_above_hull_meV_per_atom": 10, "magnetic_order": "antiferromagnetic"}, "notes_on_the_results": {"notes": ["Electrons, whose edge lies at the zone-boundary point k = (1, 0, 0.5): 12.8 mₑ along c, 1600 along a and 1800 along b, with a harmonic mean of 38.0. Their density-of-states mass, with all bands and valleys, is 17.1 mₑ. At the edge's own wavevector, the next band of its spin lies 0.08 eV higher. Among the states within 0.1 eV of the edge, that vertical distance falls to about 0.01 eV.", "The remaining notes are on the crystal's structure and ground state.", "In its magnetic order, a distortion shifts atoms by up to 0.04 Å, which is averaged out in the structure that is given."], "on_the_method": {"known_error": "We have no test on magnets or on bands as narrow as its electrons' and holes', whose masses depend strongly on the functional and the U, and whose real carriers often hop as small polarons."}}, "run_times": {"this_property": ["r²SCAN+U single point with band energies, 4 runs (34 atoms, 90 k-points, spin-polarised): from 1.9 min (bands at 61 k-points) to 6.9 min (bands at 281 k-points) on 16 vCPUs, summing to 20 min.", "BoltzTraP2, band interpolation and Boltzmann transport (34 atoms, 16 bands, 318 irreducible k-points): 7 s on 4 vCPUs (AMD EPYC).", "Together these used 5.4 vCPU-hours."]}}